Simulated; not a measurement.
{"formula": "La2Pd3AuSn2", "space_group": "P3m1", "property": "surface energy and work function", "of": {"face": "(1 0 -1 0)", "terminations": ["half a plane of Sn, with LaPd2 at 1.36 Å beneath it as cut", "half a plane of Sn, with LaPdAu at 1.36 Å beneath it as cut"]}, "method": {"name": "r²SCAN on a slab", "program": "dft", "known_error": "In our r²SCAN tests, work functions were 0.2 eV too low on average and up to 0.7 (37 faces of 16 crystals), and five elements' mean surface energies within 21% of measurement; compounds' are untested."}, "notes": ["The surface stress is rough: in our test on one face of a metal, it went from 0.8 to 1.9 N/m with the mesh and the thickness.", "The cut leaves half of one plane on each side, and a face that ends in a whole plane can have very different values.", "The cut breaks 10.1 La–Sn (3.45 to 3.63 Å), 10.1 Pd–Sn (2.76 to 2.82 Å), 6.8 La–Pd (3.17 to 3.22 Å), 3.4 Au–Sn (2.95 Å), 2.3 La–Au (3.09 Å), 2.3 Pd–Au (3.16 Å) and 2.3 Pd–Pd (3.03 Å) bonds per nm², for the two new faces together.", "The slab's two sides differ, so its energy and stress are their means, and any pair of numbers is in the order of the terminations.", "The slab is bare and stoichiometric. A learned potential (PET-OMat) chose its cut and starting positions, from which r²SCAN relaxed it, with its middle held. A reconstruction may have been missed, and no other thickness was tried.", "The values leave out spin–orbit coupling."], "caution": "Some of these results are doubtful; see the notes after them.", "values": {"mean_surface_energy_J_per_m2": 1.15, "work_function_eV": [3.86, 4.13], "mean_tensile_surface_stress_averaged_over_directions_N_per_m": 1.4, "outer_atoms_move_out_from_slab_middle_A": [{"Sn": {"least": -0.1, "greatest": 0.23}}, {"Sn": -0.18}]}, "structure": {"cell": {"a": 4.704, "c": 9.442}, "sites": [["La", "1a", 0, 0, 0], ["La", "1b", "1/3", "2/3", 0.4977], ["Pd", "1a", 0, 0, 0.3142], ["Pd", "1a", 0, 0, 0.6719], ["Pd", "1b", "1/3", "2/3", 0.1729], ["Au", "1b", "1/3", "2/3", 0.843], ["Sn", "1c", "2/3", "1/3", 0.255], ["Sn", "1c", "2/3", "1/3", 0.7223]], "relaxed_in": "r²SCAN", "starting_structure": "a calculated one from the Open Quantum Materials Database", "slab": {"atoms": 48, "thickness_A": 12.2, "surface_cell": {"a": 9.41, "b": 9.44, "gamma": 90.0}}}, "ground_state": {"method": "r²SCAN", "program": "dft", "energy_above_hull_meV_per_atom": 44, "magnetic_order": "none"}, "notes_on_the_results": {"notes": ["Relaxing forms new Sn–Sn bonds of 2.96 Å.", "It moves Sn atoms by up to 1.5 Å, so the values are of a face that has rearranged, and may no longer end as it was cut.", "Another cut of this face gives 1.13 J/m², as the mean of its two sides."]}, "run_times": {"this_property": ["The learned potential PET-OMat, first guess at the structure, which DFT may not use (8 atoms): 9 s on 4 vCPUs (AMD EPYC).", "The learned potential PET-OMat, screening and relaxations of candidate slabs, 3 runs (at most 112 atoms): from 59 s (1 face) to 3.7 min (12 faces) on 16 vCPUs (AMD EPYC), summing to 5.8 min.", "r²SCAN relaxation in a fixed cell, 6 runs (cell with vacuum): from 16 s (16 atoms, 64 k-points, 5 steps) to 7.2 min (48 atoms, 16 k-points, 6 steps) on 16 vCPUs (Intel Xeon), summing to 20 min.", "r²SCAN single point, 11 runs: from 25 s (16 atoms, 144 k-points, cell with vacuum) to 4.3 min (48 atoms, 36 k-points, cell with vacuum) on 16 vCPUs (Intel Xeon), summing to 26 min.", "r²SCAN single point (8 atoms, 1,008 k-points): 34 s on 4 vCPUs (Intel Xeon).", "Together these used 14 vCPU-hours.", "These runs were for 6 cuts of its faces together."]}}